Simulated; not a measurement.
{"formula": "Sc5Se2", "space_group": "C2/c", "property": "optical response and colour of a metal", "method": {"name": "r²SCAN", "program": "dft", "known_error": "In our tests on 21 metals, its reflectance near 633 nm missed the measured one by 4 percentage points in the median, but by 19 to 28 in copper, TiN and AuAl₂, and in an earlier test by 38 in VN."}, "notes": ["The spectrum is that of independent particles, without local fields or spin–orbit coupling. The free electrons' damping isn't calculated, but taken as 0.1 eV. The transitions between bands are smeared by 0.1 eV, and their lifetimes, which would smooth peaks and dips, are left out.", "A reflectance is a flat surface's at normal incidence, and the colour is that of its mirror reflection in daylight. They and ε are means over polarisations. The film is free-standing and has that mean ε, and the sunlight is AM1.5G. The sphere is far smaller than the wavelength, and a value for a range is a mean over photon energy.", "The lowest plasmon is taken as the first energy at which ε₁ rises through zero with an ε₂ under 2, or under 5 if that zero is sharp. The strongest peak of energy loss can lie far higher. Over 8 eV ε₁ often grazes zero, so the plasmon can be many eV wide, and another zero could have counted. Its energy hasn't been tested against measurement."], "structure": {"cell": {"a": 15.252, "b": 6.277, "c": 6.493, "beta": 96.8}, "sites": [["Sc", "4e", 0, 0.1195, 0.25], ["Sc", "8f", 0.0987, 0.4414, 0.925], ["Sc", "8f", 0.2225, 0.1304, 0.2863], ["Se", "8f", 0.1127, 0.1702, 0.6013]], "relaxed_in": "r²SCAN", "starting_structure": "a calculated one from the Alexandria database"}, "values": {"unscreened_plasma_energy_of_free_electrons_eV": 1.59, "least_unscreened_plasma_energy_over_polarisations_eV": 1.36, "polarisation_of_plasmon_and_onset": "in the direction in which the crystal conducts best", "lowest_plasmon_eV": 16.16, "interband_onset_eV": null, "reflectance_percent": {"450 nm": 36, "550 nm": 44, "633 nm": 47, "650 nm": 47}, "permittivity_at_633_nm": {"ε1": -0.47, "ε2": 12}, "interband_ε2": {"0.5 eV": 54, "0.75 eV": 37, "1 eV": 26, "1.25 eV": 21, "1.5 eV": 16, "2 eV": 12, "3 eV": 7.2, "5 eV": 6.0}, "plasmonic_quality_−ε1/ε2_at_633_nm": 0.04, "colour_CIELAB": {"L*": 72, "a*": -1, "b*": 9, "C*": 9}, "sunlight_absorbed_by_an_opaque_piece_percent": 50, "daylight_through_a_10_nm_film_percent": 39, "width_of_hyperbolic_range_eV": 0.0, "absorption_of_a_small_sphere_in_water_um2_per_um3": {"400 to 700 nm": 24, "700 to 1350 nm": 7.8}, "mean_interband_ε2_from_800_to_2500_nm": 29}, "ground_state": {"method": "r²SCAN", "program": "dft", "energy_above_hull_meV_per_atom": 78, "magnetic_order": "none"}, "notes_on_the_results": {"notes": ["The free electrons' plasma energy is 1.59 eV (1.9 at 39° from a, 1.4 at 32° from c and 1.4 along b). The plasmon is given for light polarised in the direction in which the crystal conducts best. That polarisation's ε₁ first rises through zero at 1.11 eV, but with an ε₂ of 22 that is too damped to count as a plasmon. The lowest zero that is sharp, or has little loss, is the plasmon at 16.16 eV.", "Up to 8 eV, the mean ε₂ of the transitions between bands has a local peak of 6.2 at 6.6 eV. For light polarised in the direction in which the crystal conducts best, the ε₂ of the transitions between bands is already over 1 at 0.3 eV, the lowest energy that is looked at, so no onset is given. A clear window, in which it stays under 1 just above the plasmon, is looked for only where the plasmon lies under 5 eV.", "At 633 nm, by axis, ε is −2.5 + 12i at 44° from c, 0.42 + 14i along b and 0.63 + 12i at 37° from a.", "The absorption of a small sphere of it in water has no strong, clear peak between 0.5 and 5 eV, but rises to 63 μm² per μm³ by 5 eV. The sphere's plasmon needs ε₁ near −3.5 and a small ε₂.", "From 0.3 eV, the lowest energy that is looked at, to 1.18 eV, ε₁ is negative for one polarisation and positive for another, and that is the widest of several such stretches. But to count as hyperbolic it has to be larger in size than ε₂ in both, and no such range is 0.05 eV wide. Within that stretch it comes nearest at 0.80 eV, where ε is −11 + 41i along b and 8.8 + 35i at 33° from a."]}, "run_times": {"this_property": ["r²SCAN single point with independent-particle optics (14 atoms, 192 k-points, 137 empty bands): 40 min on 16 vCPUs (AMD EPYC)."]}}